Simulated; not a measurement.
{"formula": "ZrCu4Al2", "space_group": "P2_1/m", "property": "relaxed structure and formation energy", "method": {"name": "r²SCAN", "program": "dft", "known_error": "On alloys and other crystals with few anions or none in our tests, it missed measured formation enthalpies by 0.05 eV per atom and volumes by 1.5% on average. Its competing phases and elements may have used any of our builds. Put on one zero, their energies agreed within 0.13 meV per atom in nine of ten, but about one magnetic run in fifty ended in another state."}, "notes": ["A learned potential took the relaxation's first steps, and DFT finished it. No distortion of lower symmetry was looked for, except any that an order of spins or orbitals brings, so the crystal may be unstable against one.", "The hull is built from a list of measured and predicted phases of these elements, in the same method. Most of those were relaxed by a learned potential and then loosely by DFT, which in a few left the potential's cell as it was.", "In our tests the cohesive energies of 22 transition metals missed by 0.4 eV per atom on average, and a compound carries its elements' errors in proportion.", "The states at the Fermi level are averaged over about 0.1 eV.", "A label such as Cu1 counts that element's sites, in the structure's order.", "The formation energy is relative to ω-Zr (lower in r²SCAN than its usual form), fcc Cu and fcc Al.", "Our list of phases has no other structure of this formula, so none was compared."], "values": {"formation_energy_eV_per_atom": -0.288, "energy_above_hull_meV_per_atom": 64, "cohesive_energy_eV_per_atom": 4.35, "band_gap_eV": 0.0, "states_at_fermi_level_per_eV_per_atom": 0.41, "unenhanced_sommerfeld_coefficient_mJ_per_K2_per_mol_of_atoms": 0.96, "density_g_per_cm3": 6.74, "volume_Å3_per_atom": 14.06, "magnetic_order": "none", "dimensions_of_bonding": 3, "is_polar": false, "nearest_neighbours_Å": {"Cu–Cu": 2.43, "Cu–Al": 2.45, "Zr–Cu": 2.75}, "neighbours": {"Zr": "10 Cu at 2.75 to 3.06 Å and 3 Al (2 at 2.96 and 1 at 3.08 Å)", "Cu1": "3 Cu (1 at 2.43 and 2 at 2.61 Å), 4 Al (1 at 2.47, 2 at 2.62 and 1 at 2.71 Å) and 3 Zr (2 at 2.75 and 1 at 2.83 Å)", "Cu2": "4 Cu (2 at 2.43 and 2 at 2.48 Å), 4 Al (1 at 2.45, 2 at 2.53 and 1 at 2.60 Å) and 2 Zr at 2.89 Å", "Cu3": "5 Cu (2 at 2.48, 1 at 2.51 and 2 at 2.85 Å), 4 Al (2 at 2.50, 1 at 2.54 and 1 at 2.55 Å) and 2 Zr at 2.82 and 3.06 Å", "Cu4": "6 Cu (2 at 2.43 to 2.51 and 4 at 2.85 to 2.98 Å), 3 Al (2 at 2.47 and 1 at 2.52 Å) and 3 Zr (1 at 2.92 and 2 at 2.95 Å)", "Al1": "8 Cu at 2.47 to 2.71 Å and 2 Zr at 2.96 Å", "Al2": "7 Cu at 2.45 to 2.62 Å, 2 Al at 2.85 Å and 1 Zr at 3.08 Å"}, "lowest_mixture_of_other_formulas": [{"formula": "Zr6Cu16Al7", "space_group": "Fm-3m", "share_of_atoms": 0.641, "formation_energy_eV_per_atom": -0.39, "structure_is_from": "the Materials Project"}, {"formula": "Cu9Al4", "space_group": "P-43m", "share_of_atoms": 0.226, "formation_energy_eV_per_atom": -0.23, "structure_is_from": "the Materials Project"}, {"formula": "ZrCu6Al6", "space_group": "Immm", "share_of_atoms": 0.133, "formation_energy_eV_per_atom": -0.373, "structure_is_from": "Alexandria"}], "energy_above_that_mixture_meV_per_atom": 64}, "structure": {"cell": {"a": 5.55, "b": 4.119, "c": 8.81, "beta": 102.28}, "sites": [["Zr", "2e", 0.1061, 0.25, 0.2681], ["Cu", "2e", 0.0835, 0.25, 0.5858], ["Cu", "2e", 0.5206, 0.25, 0.7028], ["Cu", "2e", 0.5456, 0.25, 0.1551], ["Cu", "2e", 0.8047, 0.25, 0.9536], ["Al", "2e", 0.2321, 0.25, 0.8993], ["Al", "2e", 0.6445, 0.25, 0.4514]], "relaxed_in": "r²SCAN", "before_relaxation": {"source": "a calculated one from the Alexandria database", "space_group": "P2_1/m", "cell": {"a": 5.69, "b": 4.15, "c": 8.784, "beta": 102.49}, "sites": [["Zr", "2e", 0.1126, 0.25, 0.2671], ["Cu", "2e", 0.0804, 0.25, 0.5859], ["Cu", "2e", 0.5178, 0.25, 0.7014], ["Cu", "2e", 0.5445, 0.25, 0.1496], ["Cu", "2e", 0.8066, 0.25, 0.9525], ["Al", "2e", 0.2229, 0.25, 0.8954], ["Al", "2e", 0.6476, 0.25, 0.45]]}}, "notes_on_the_results": {"notes": ["No lower state came from starting with parallel or opposed spins."]}, "run_times": {"relaxation_and_ground_state": ["The learned potential PET-MAD, first guess at the structure, which DFT may not use (14 atoms): 27 s on 4 vCPUs (AMD EPYC).", "r²SCAN single point, 5 runs (14 atoms): from 23 s (168 k-points, light settings) to 31 s (50 k-points, spin-polarised) on 4 vCPUs (Intel Xeon), summing to 2.2 min.", "r²SCAN single point, 9 runs: from 7 s (14 atoms, 168 k-points, spin-polarised, light settings) to 59 s (28 atoms, 84 k-points, spin-polarised, light settings) on 16 vCPUs, summing to 3.4 min.", "r²SCAN relaxation (14 atoms, 210 k-points, 6 steps): 10 s on 16 vCPUs (AMD EPYC).", "r²SCAN single point with band energies (14 atoms, 252 k-points, bands at 333 k-points): 54 s on 16 vCPUs (AMD EPYC).", "Together these used 82 vCPU-minutes."]}}